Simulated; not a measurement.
{"formula": "CeCd3", "space_group": "Fm-3m", "property": "relaxed structure and formation energy", "method": {"name": "r²SCAN", "program": "dft", "known_error": "On alloys and other crystals with few anions or none in our tests, it missed measured formation enthalpies by 0.05 eV per atom and volumes by 1.5% on average."}, "notes": ["A learned potential took the relaxation's first steps, and DFT finished it. No distortion of lower symmetry was looked for, except any that an order of spins or orbitals brings, so the crystal may be unstable against one.", "The hull is built from a list of measured and predicted phases of these elements, in the same method. Most of those were relaxed by a learned potential and then loosely by DFT, which in a few left the potential's cell as it was.", "The states at the Fermi level are averaged over about 0.1 eV.", "A label such as Cd1 counts that element's sites, in the structure's order.", "The formation energy is relative to fcc Ce and hcp Cd.", "r²SCAN leaves the 4f electron of trivalent Ce at the Fermi level, which can make an insulator a metal. A partly filled 4f shell has several states in r²SCAN, and a calculation can end in one that is up to 0.1 eV per atom above the lowest.", "r²SCAN can give a metal moments that are too large, or that the real one lacks, and can choose the wrong order.", "The moment on Ce is the spin alone, without the orbital moment, which opposes the spin and is usually larger."], "caution": "Some of these results are doubtful; see the notes after them.", "values": {"formation_energy_eV_per_atom": -0.32, "energy_above_hull_meV_per_atom": 0, "cohesive_energy_eV_per_atom": 2.12, "band_gap_eV": 0.0, "states_at_fermi_level_per_eV_per_atom": 0.47, "unenhanced_sommerfeld_coefficient_mJ_per_K2_per_mol_of_atoms": 1.1, "density_g_per_cm3": 8.15, "volume_Å3_per_atom": 24.31, "magnetic_order": "antiferromagnetic", "kind_of_order_is_decided_in_this_method": false, "net_moment_μB_per_formula_unit": 0.0, "dimensions_of_bonding": 3, "is_polar": false, "nearest_neighbours_Å": {"Cd–Cd": 3.16, "Ce–Cd": 3.16}, "neighbours": {"Ce": "14 Cd (8 at 3.16 and 6 at 3.65 Å)", "Cd1": "8 Cd at 3.16 Å and 6 Ce at 3.65 Å", "Cd2": "4 Ce at 3.16 Å and 10 Cd (4 at 3.16 and 6 at 3.65 Å)"}, "lowest_mixture_of_other_formulas": [{"formula": "CeCd4", "space_group": "Fm-3m", "share_of_atoms": 0.625, "formation_energy_eV_per_atom": -0.28, "structure_is_by_analogy": true}, {"formula": "CeCd2", "space_group": "P6/mmm", "share_of_atoms": 0.375, "formation_energy_eV_per_atom": -0.356, "structure_is_from": "the Materials Project"}], "energy_above_that_mixture_meV_per_atom": -11}, "structure": {"cell": {"a": 7.3}, "sites": [["Ce", "4a", 0, 0, 0], ["Cd", "4b", 0.5, 0.5, 0.5], ["Cd", "8c", 0.25, 0.25, 0.25]], "relaxed_in": "r²SCAN", "before_relaxation": {"source": "a calculated one from the Materials Project", "space_group": "Fm-3m", "cell": {"a": 7.304}, "sites": [["Ce", "4a", 0, 0, 0], ["Cd", "4b", 0.5, 0.5, 0.5], ["Cd", "8c", 0.25, 0.25, 0.25]]}}, "notes_on_the_results": {"notes": ["Another structure of this formula, one built by analogy with a form of SmCd₃, in space group P6_3/mmc, lies 35 meV per atom above the crystal.", "The relaxed crystal is itself among the listed phases, one from the Materials Project, and the Materials Project or the COD lists a sample in its space group.", "The magnetic order is undecided, since the lowest states are too close to rank with confidence."]}, "run_times": {"relaxation_and_ground_state": ["r²SCAN single point, 9 runs: from 4 s (4 atoms, 7×7×7 k-mesh, light settings) to 2.5 min (8 atoms, 1,372 k-points, spin-polarised) on 4 vCPUs, summing to 5.5 min.", "r²SCAN relaxation, 3 runs (4 atoms, spin-polarised): from 27 s (432 k-points, 5 steps) to 1.9 min (14×14×14 k-mesh, 4 steps) on 4 vCPUs (Intel Xeon 6975P-C), summing to 4.2 min.", "r²SCAN single point with band energies (8 atoms, 1,372 k-points, bands at 138 k-points, spin-polarised): 62 s on 16 vCPUs (Intel Xeon).", "Together these used 55 vCPU-minutes."]}}